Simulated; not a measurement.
{"material": "P6₃mc BeO(11-20) on P-6m2 WC(10-10)", "what": "A dielectric film's permittivity, and the inverse capacitance of its ideal interface, calculated in r²SCAN+rVV10", "check_against_measurements": "The interface capacitance from this method failed its check against measurements, so it is only an ideal, abrupt interface's and shouldn't be taken for a real device's. On six measured capacitors it did worse than guessing, being about 60 m²/F too low for two of amorphous Al₂O₃, for which sapphire stood in, and from 7 too low to 9 too high for the others. The permittivities were far better than guessing, but also missed the bars that were set beforehand: the static one through a few crystals with soft modes, and the electronic one narrowly.", "cell": {"method": "Both lattices are from r²SCAN+rVV10 in VASP, and the electrode is strained to fit the film. This is the pair's smallest fit, whose faces needn't be those that would grow. The learned potential PET-MAD, with D3's dispersion, relaxed 32 placings and chose the endings and how the two lie. r²SCAN+rVV10 in our DFT code then relaxed the stack to 0.01 eV/Å, within any symmetry that it nearly had, and with the electrode's last 3 Å held where that potential left it. The DFT runs have no spin. It wasn't searched for unstable modes, and nothing tests whether the two would react.", "film": {"bulk_lattice_lengths_A": [2.689, 2.689, 4.366], "atoms": 128, "thickness_between_outer_atoms_A": 20.2, "plane_at_the_interface_before_relaxing": "4 Be and 4 O"}, "electrode": {"bulk_lattice_lengths_A": [2.905, 2.905, 2.833], "atoms": 40, "thickness_between_outer_atoms_A": 8.3, "plane_at_the_interface_before_relaxing": "5 C", "strain_in_the_plane": "+1.8% and −2.9%"}, "shortest_distance_across": "1.57 Å, from the electrode's C to the film's O"}, "definitions": "The permittivity is along the film's normal. For a film of thickness t, 1/C per area is t/(ε ε₀) plus this one interface's inverse capacitance, and a capacitor's other interface adds its own. t counts from where the film would begin if all its atoms had the density of its middle, and each Å by which that plane is moved into the film adds 11.29/ε m²/F. A negative value only means that the film acts thinner than t. The added oxide thickness is the same quantity in Å of SiO₂. The electrode's imperfect screening is included. A small part of that, the Fermi level's rise within its bands, was worked out from its levels outside the program. Here t counts from 0.90 Å above the electrode's highest atom. Our DFT code's own output counts t from the input's dielectric_boundary, midway between the two sides, and lacks that small part, so it prints another value.", "with_relaxed_ions": {"method": "r²SCAN+rVV10, on 4×4 k-points with 0.15 eV of Gaussian smearing. A charged sheet over the film draws in 3×10¹² electrons per cm², and the values come from a straight line through the potential's change in the film. The ions relax in its field, at 0 K, with the film free along its normal and in shear but clamped in its plane. Constant forces cancel those that the first relaxation left.", "program": "Our DFT code (PAW, 500 eV)", "known_error": "The permittivity was a median of 4% from measurements at room temperature, on 39 crystals, but four of the five measured above 30 came out 18 to 110% too high. The inverse capacitance failed its check, and in trials on about 40 stacks a thicker film, a tighter relaxation or an electrode's finer k-mesh moved it by up to 0.8 m²/F, but for one that then fell into another structure.", "errors_from_the_lines_bend_and_any_leak_alone": {"permittivity": 0.01, "inverse_capacitance_m2_per_F": 0.03}, "static_permittivity": 6.7, "inverse_interface_capacitance_m2_per_F": -1.0, "added_oxide_thickness_A": -0.4}, "with_frozen_ions": {"method": "r²SCAN+rVV10, on 4×4 k-points with 0.15 eV of Gaussian smearing. A charged sheet over the film draws in 3×10¹² electrons per cm², and the values come from a straight line through the potential's change in the film. The ions are frozen.", "program": "Our DFT code (PAW, 500 eV)", "known_error": "The permittivity was 5% too high on average, against 36 measured crystals. This inverse capacitance wasn't compared with measurements. A k-mesh twice as fine moved it by up to 0.3 m²/F on ten electrodes. VASP repeated it within 0.5 on five of the six stacks that had a value in both codes.", "errors_from_the_lines_bend_and_any_leak_alone": {"permittivity": 0.002, "inverse_capacitance_m2_per_F": 0.03}, "electronic_permittivity": 2.95, "inverse_interface_capacitance_m2_per_F": 0.1, "added_oxide_thickness_A": 0.0}, "bulk_crystal": {"method": "The dielectric response of the film's bulk crystal in r²SCAN+rVV10, along the film's normal, at 0 K and in a fixed cell", "program": "our DFT code", "known_error": "Against measurements, the electronic value was 5% too high on average (41 crystals). The static one was a median of 5% off (43), but up to 60% too high where a mode is soft, and over three times too high in rutile.", "pressure_at_this_lattice_GPa": -0.4, "static_permittivity": 6.71, "electronic_permittivity": 2.95}, "structure": {"about": "As relaxed above. The first 128 atoms are the film's.", "cell_in_the_plane_A": [[4.366, 4.657], [-4.366, 4.657]], "symbols": "Be Be O O Be Be O O Be Be O O Be Be O O Be Be O O Be Be O O Be Be O O Be Be O O Be Be O O Be Be O O Be Be O O Be Be O O Be Be O O Be Be O O Be Be O O Be Be O O Be Be O O Be Be O O Be Be O O Be Be O O Be Be O O Be Be O O Be Be O O Be Be O O Be Be O O Be Be O O Be Be O O Be Be O O Be Be O O Be Be O O Be Be O O Be Be O O W C W C W C W C W C W C W C W C W C W C W C W C W C W C W C W C W C W C W C W C", "positions_A": "-0.12 5.25 35.80; 2.07 4.03 35.80; -1.62 5.39 35.97; 0.56 3.89 35.97; 0.00 7.73 34.71; -2.19 6.21 34.71; 2.71 3.09 34.68; 0.53 1.53 34.68; -0.01 5.42 33.30; 2.18 3.87 33.30; -1.66 5.42 33.31; 0.53 3.86 33.31; -0.01 7.75 31.97; -2.19 6.19 31.97; 2.71 3.09 31.97; 0.53 1.54 31.97; -0.01 5.42 30.63; 2.18 3.87 30.63; -1.66 5.42 30.63; 0.53 3.87 30.63; -0.01 7.75 29.28; -2.19 6.19 29.28; 2.71 3.09 29.28; 0.53 1.54 29.28; -0.01 5.42 27.94; 2.18 3.87 27.94; -1.66 5.42 27.94; 0.53 3.87 27.94; -0.01 7.75 26.60; -2.19 6.20 26.60; 2.71 3.09 26.60; 0.53 1.54 26.60; -0.01 5.42 25.25; 2.17 3.87 25.25; -1.66 5.42 25.25; 0.53 3.87 25.25; -0.01 7.75 23.91; -2.19 6.20 23.91; 2.71 3.09 23.91; 0.53 1.54 23.91; -0.01 5.42 22.56; 2.17 3.87 22.57; -1.66 5.42 22.57; 0.53 3.87 22.57; -0.01 7.75 21.22; -2.19 6.20 21.22; 2.71 3.09 21.22; 0.52 1.54 21.23; -0.01 5.43 19.87; 2.17 3.87 19.87; -1.66 5.42 19.88; 0.53 3.88 19.88; -0.02 7.76 18.54; -2.20 6.19 18.54; 2.70 3.08 18.51; 0.53 1.55 18.57; -0.02 5.41 17.18; 2.14 3.86 17.18; -1.64 5.39 17.19; 0.53 3.93 17.21; 0.04 7.75 15.93; -2.31 6.07 15.90; 2.75 2.96 15.81; 0.57 1.72 16.01; -0.12 0.60 35.80; -2.30 4.03 35.80; 2.75 5.39 35.97; 0.56 8.55 35.97; 0.00 3.07 34.71; 2.18 6.21 34.71; -1.65 3.09 34.68; 0.53 6.19 34.68; -0.01 0.76 33.30; -2.19 3.87 33.30; 2.71 5.42 33.31; 0.53 8.52 33.31; -0.01 3.09 31.97; 2.18 6.19 31.97; -1.66 3.09 31.97; 0.53 6.19 31.97; -0.01 0.76 30.63; -2.19 3.87 30.63; 2.71 5.42 30.63; 0.53 8.52 30.63; -0.01 3.09 29.28; 2.18 6.19 29.28; -1.66 3.09 29.28; 0.53 6.20 29.28; -0.01 0.76 27.94; -2.19 3.87 27.94; 2.71 5.42 27.94; 0.53 8.52 27.94; -0.01 3.09 26.60; 2.18 6.20 26.60; -1.66 3.09 26.60; 0.53 6.20 26.60; -0.01 0.76 25.25; -2.19 3.87 25.25; 2.71 5.42 25.25; 0.53 8.52 25.25; -0.01 3.09 23.91; 2.17 6.20 23.91; -1.66 3.09 23.91; 0.53 6.20 23.91; -0.01 0.76 22.57; -2.19 3.87 22.57; 2.71 5.42 22.57; 0.52 8.53 22.57; -0.01 3.09 21.23; 2.17 6.20 21.22; -1.66 3.09 21.23; 0.52 6.20 21.22; -0.01 0.77 19.89; -2.19 3.87 19.89; 2.70 5.42 19.88; 0.52 8.53 19.88; -0.01 3.10 18.54; 2.18 6.19 18.54; -1.66 3.09 18.57; 0.52 6.21 18.51; 0.00 0.80 17.19; -2.20 3.84 17.20; 2.73 5.36 17.21; 0.52 8.56 17.20; -0.10 3.17 15.90; 2.36 6.17 15.89; -1.66 3.01 16.00; 0.68 6.28 15.84; -0.61 7.09 6.00; 2.88 4.30 6.73; -0.18 8.49 8.44; 2.44 2.90 9.28; -0.61 7.09 10.97; 2.88 4.29 11.78; -0.14 8.53 13.48; 2.51 2.92 14.25; -1.49 4.30 6.00; -2.36 6.16 6.73; -1.05 5.69 8.44; -2.80 4.76 9.29; -1.49 4.30 10.97; -2.36 6.17 11.81; -1.08 5.65 13.45; -2.76 4.79 14.23; 2.01 6.16 6.00; 1.13 8.02 6.73; -1.92 2.90 8.44; 0.70 6.63 9.29; 2.02 6.16 10.96; 1.14 8.01 11.83; -1.90 2.90 13.54; 0.63 6.60 14.28; 1.13 3.37 6.00; 0.26 5.23 6.73; 1.57 4.76 8.44; -0.18 3.83 9.28; 1.13 3.36 10.96; 0.26 5.23 11.78; 1.57 4.75 13.42; -0.09 3.85 14.19; 0.26 0.57 6.00; -0.61 2.44 6.73; 0.70 1.97 8.44; 3.32 5.69 9.28; 0.26 0.57 10.97; -0.61 2.43 11.83; 0.67 1.96 13.53; 3.21 5.66 14.20"}, "run_times": ["structure search with the learned potential PET-MAD and D3 (168 atoms): 383 s on 16 vCPUs (AMD EPYC).", "r²SCAN+rVV10 relaxation of the stack in our DFT code (168 atoms): 128 s on 32 vCPUs (AMD EPYC).", "r²SCAN+rVV10 gating of the stack with frozen ions in our DFT code (168 atoms): 414 s on 16 vCPUs (AMD EPYC).", "r²SCAN+rVV10 gating of the stack with relaxed ions in our DFT code (168 atoms): 1,026 s on 32 vCPUs (AMD EPYC).", "r²SCAN+rVV10 dielectric response of the bulk crystal in our DFT code (4 atoms): 13 s on 16 vCPUs (AMD EPYC)."]}